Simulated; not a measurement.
{"material": "amorphous Ni₇₀Si₃₀", "nominal_atomic_percent": {"Ni": 70.0, "Si": 30.0}, "how_its_cells_were_made": "The learned potential PET-MAD-S 1.6 cooled 6 melts of about 100 atoms (starting temperature 1700 to 2000 K) at 19 to 60 K/ps, with its pressure corrected to DFT's, to 45% of their starting temperature, and then to 300 K in a few ps. VASP, in r²SCAN at one k-point, without spin, then relaxed each glass's atoms and volume at 0 K. So fast a quench leaves more disorder than a real glass has, and the composition may really crystallise or unmix.", "cell": "Number 5 of 6. One cell's values scatter about the glass's.", "atoms_in_the_cell": {"Ni": 70, "Si": 30}, "structure": {"method": "A learned potential's quench, relaxed in r²SCAN by VASP.", "cubic_cell_side_angstrom": 10.304, "positions_angstrom": {"Ni": [[6.33, 2.25, 6.17], [9.57, 7.18, 0.34], [5.35, 0.76, 8.01], [6.39, 4.26, 0.92], [4.69, 2.11, 4.1], [9.73, 7.73, 4.27], [3.46, 2.14, 8.92], [1.05, 5.74, 3.81], [5.19, 3.57, 7.91], [6.8, 7.07, 6.9], [1.88, 2.91, 7.01], [0.92, 1.39, 5.38], [2.46, 5.34, 5.76], [3.81, 9.03, 3.51], [0.23, 3.78, 5.1], [6.97, 10.18, 5.95], [1.69, 3.59, 2.75], [1.83, 7.94, 4.33], [2.44, 2.0, 0.94], [7.39, 3.18, 8.6], [9.68, 1.01, 9.95], [7.07, 0.88, 9.85], [3.77, 8.86, 8.92], [0.82, 5.51, 1.36], [8.75, 8.19, 6.44], [5.95, 8.22, 10.15], [7.97, 3.23, 2.49], [4.3, 3.17, 1.84], [10.11, 1.59, 7.44], [0.09, 3.01, 1.05], [3.22, 8.32, 6.4], [5.86, 10.21, 3.57], [6.17, 1.66, 1.76], [8.72, 1.88, 5.46], [4.63, 0.29, 0.11], [1.86, 4.06, 9.66], [2.31, 6.63, 8.01], [2.28, 1.3, 3.35], [3.71, 4.88, 3.55], [8.4, 8.16, 2.27], [4.58, 4.02, 5.62], [9.92, 2.1, 3.41], [2.1, 0.02, 9.93], [0.82, 8.96, 6.3], [8.76, 4.88, 0.66], [6.28, 5.75, 9.12], [2.46, 0.44, 7.36], [1.96, 9.37, 1.9], [10.25, 7.26, 8.13], [4.23, 4.41, 9.92], [0.35, 9.94, 3.71], [9.77, 3.42, 9.05], [7.58, 3.9, 4.81], [8.78, 5.78, 5.62], [8.51, 5.41, 8.22], [4.56, 6.19, 6.91], [4.51, 0.11, 5.65], [7.12, 9.38, 8.21], [8.28, 9.19, 0.02], [8.54, 0.79, 1.8], [5.53, 8.25, 5.09], [1.88, 7.6, 0.03], [9.63, 9.6, 8.25], [2.81, 6.94, 2.37], [4.82, 6.26, 1.05], [0.55, 4.92, 7.33], [8.25, 9.9, 3.96], [7.78, 5.7, 2.97], [5.91, 7.83, 2.59], [5.96, 5.84, 4.7]], "Si": [[7.11, 1.7, 3.95], [0.19, 9.23, 0.29], [5.9, 4.08, 3.21], [8.03, 7.51, 8.82], [2.52, 3.18, 4.78], [9.42, 10.2, 5.85], [3.85, 6.85, 4.58], [9.0, 3.64, 6.83], [3.98, 8.49, 1.09], [7.53, 7.56, 4.44], [0.58, 6.69, 5.94], [6.66, 4.8, 6.75], [7.23, 6.58, 0.92], [5.25, 8.82, 7.23], [3.19, 4.55, 7.83], [4.24, 6.68, 9.2], [1.59, 8.82, 8.35], [0.59, 0.92, 1.76], [2.39, 10.04, 5.02], [9.77, 4.42, 2.96], [5.46, 2.49, 9.98], [4.03, 2.04, 6.61], [2.94, 4.9, 1.34], [7.88, 1.14, 7.68], [1.25, 1.95, 9.14], [6.65, 9.73, 1.49], [0.52, 7.61, 2.32], [0.24, 5.53, 9.5], [8.17, 2.68, 0.36], [4.11, 0.73, 2.24]]}}, "density": {"method": "The volume that VASP's r²SCAN gave after the learned potential's quench.", "known_error": "Against 31 measured amorphous metals it was 3% high on average, and its root-mean-square error in a change was 9%.", "g_per_cm3": 7.51}, "resistivity": {"method": "Calculated by the Kubo–Greenwood formula, in r²SCAN without spin, by our plane-wave PAW DFT code, at 500 eV on a shifted 3×3×3 mesh. The formula's delta function is broadened to a half-width of 0.1 eV at 1/e of its height. The conductivity is averaged over the axes. The structure is VASP's relaxed one, with no thermal motion, so the temperature enters only by the Fermi function. Spin–orbit coupling, localisation beyond the cell, and a real sample's impurities, voids and surfaces are left out.", "known_error": "It narrowly missed our bar on 93 measured amorphous metals with under 40% of Mn, Fe and Co. It was about 10% low on average, and the root-mean-square error of the logarithm was 26% (32% among films), against 53% for one constant. By a split made afterwards, the 71 that are based on transition metals give 21% against 28%, with 83% of clearly different pairs in the right order, where our bar is 85%. All ten that measure over 300 µΩ cm came out at 0.4 to 0.7 of that. Only one of the 93 held nitrogen, and none was a boride or phosphide of an early transition metal.", "at_300_k_microohm_cm": 119.0, "at_other_broadenings_microohm_cm": {"0.05 eV": 128.0, "0.2 eV": 122.0, "0.4 eV": 137.0}, "notes_on_the_results": {"cautions": ["Among the checked alloys that were calculated at 100 to 200 µΩ cm, one constant did as well as this method (22%), so a small difference from another such alloy may not be real."]}}, "density_of_states": {"method": "Our sums over the same levels, in r²SCAN without spin, by our plane-wave PAW DFT code, each broadened by exp(−x²/s²) with s = 0.15 eV, and counting both spins.", "known_error": "It wasn't checked against measurements. A measured Sommerfeld coefficient is larger than the bare one, by the electrons' coupling to vibrations and spins.", "at_the_fermi_level_per_ev_and_atom": 0.58}, "run_times": ["r²SCAN ground state and Kubo–Greenwood sums in our DFT code (100 atoms): 152 s on 16 vCPUs (AMD EPYC)."]}